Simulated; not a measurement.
{"formula": "Ni2MnSi", "space_group": "Fm-3m", "property": "Bader charges", "method": {"name": "r²SCAN, with Bader's analysis of the density", "program": "our DFT code", "known_error": "In our tests on over 100 crystals, our DFT code's and VASP's mean charges of an element differed by 0.01 e in the median, and by about 0.3 e at most, in perchlorates, where our DFT code's match a calculation with all the electrons."}, "notes": ["A Bader charge is not an oxidation state: in a salt it's usually smaller, and in an alloy it also counts how the atoms share the space.", "Our own script averages the atoms' charges, and gives any maximum of the density on a bond between two like atoms of a non-metal or metalloid to those atoms.", "Electrons between the atoms, as in an electride, count as an atom's unless the density has a maximum there.", "The remaining notes are on the crystal's structure and ground state.", "r²SCAN can give a metal moments that are too large, or that the real one lacks, and can choose the wrong order."], "structure": {"cell": {"a": 5.663}, "sites": [["Ni", "8c", 0.25, 0.25, 0.25], ["Mn", "4a", 0, 0, 0], ["Si", "4b", 0.5, 0.5, 0.5]], "relaxed_in": "r²SCAN", "starting_structure": "a calculated one from the Open Quantum Materials Database"}, "values": {"mean_charges_e": {"Ni": -0.4, "Mn": 0.74, "Si": 0.07}, "mean_basin_volumes_Å3": {"Ni": 11.6, "Mn": 9.7, "Si": 12.6}}, "ground_state": {"method": "r²SCAN", "program": "our DFT code", "energy_above_hull_meV_per_atom": 74, "magnetic_order": "ferromagnetic"}, "run_times": {"this_property": ["Our DFT code, r²SCAN single point with Bader charges (4 atoms, 17×17×17 k-mesh, spin-polarised): 35 s on 4 vCPUs (AMD EPYC)."]}}